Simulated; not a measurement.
{"formula": "LaY3Al2", "space_group": "Pmc2_1", "property": "Bader charges", "method": {"name": "r²SCAN, with Bader's analysis of the density", "program": "our DFT code", "known_error": "In our tests on over 100 crystals, our DFT code's and VASP's mean charges of an element differed by 0.01 e in the median, and by about 0.3 e at most, in perchlorates, where our DFT code's match a calculation with all the electrons."}, "notes": ["Sites are numbered by element in the order of the structure's list, and are given only where an element's atoms differ by 0.05 e or more.", "A Bader charge is not an oxidation state: in a salt it's usually smaller, and in an alloy it also counts how the atoms share the space.", "Our own script averages the atoms' charges, and gives any maximum of the density on a bond between two like atoms of a non-metal or metalloid to those atoms.", "Electrons between the atoms, as in an electride, count as an atom's unless the density has a maximum there."], "values": {"mean_charges_e": {"La": 0.69, "Y": 1.2, "Al": -2.15}, "charges_of_unlike_sites_e": {"Y1": 1.27, "Y2": 1.24, "Y3": 1.1, "Al1": -2.26, "Al2": -2.05}, "mean_basin_volumes_Å3": {"La": 27.9, "Y": 20.6, "Al": 38.3}}, "structure": {"cell": {"a": 5.169, "b": 9.753, "c": 6.607}, "sites": [["La", "2a", 0, 0.0437, 0], ["Y", "2a", 0, 0.3261, 0.3565], ["Y", "2b", 0.5, 0.1861, 0.7223], ["Y", "2b", 0.5, 0.4524, 0.0722], ["Al", "2a", 0, 0.3609, 0.8303], ["Al", "2b", 0.5, 0.1482, 0.2527]], "relaxed_in": "r²SCAN", "starting_structure": "a calculated one from the Alexandria database"}, "ground_state": {"method": "r²SCAN", "program": "our DFT code", "energy_above_hull_meV_per_atom": 26, "magnetic_order": "none"}, "run_times": {"this_property": ["Our DFT code, r²SCAN single point with Bader charges (12 atoms, 280 k-points): 14 s on 16 vCPUs (AMD EPYC)."]}}